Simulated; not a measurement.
{"formula": "BaAu10Sb", "space_group": "Pmmm", "property": "plasma frequency and Fermi velocity", "method": {"name": "r²SCAN", "program": "The DFT code and BoltzTraP2 26.3.1", "known_error": "In our tests on 28 metals, its plasma frequencies missed the measured ones by 13% in the median and were mostly too high, most of all in the magnets Fe and FeSn, at 1.7 and 2.6 times the measured."}, "notes": ["BoltzTraP2 interpolated the bands from 960 irreducible k-points. The sums over the Fermi surface are at 300 K, without spin–orbit coupling. The plasma frequency is Drude's, unscreened. All electrons are taken to have one mean free path λ, which isn't calculated. Correlations that make electrons heavier are left out."], "values": {"plasma_frequency_eV": 3.96, "rms_fermi_velocity_1e5_m_per_s": 6.29, "resistivity_times_mean_free_path_1e-16_ohm_m2": 21.0, "lowest_plasma_frequency_eV": 3.55, "highest_plasma_frequency_eV": 4.56, "resistivity_times_mean_free_path_along_best_axis_1e-16_ohm_m2": 16.1, "resistivity_times_mean_free_path_along_worst_axis_1e-16_ohm_m2": 25.2}, "structure": {"cell": {"a": 4.63, "b": 5.664, "c": 9.775}, "sites": [["Ba", "1a", 0, 0, 0], ["Au", "1d", 0.5, 0, 0.5], ["Au", "1f", 0.5, 0.5, 0], ["Au", "2q", 0, 0, 0.3446], ["Au", "2r", 0, 0.5, 0.1925], ["Au", "4v", 0.5, 0.2457, 0.247], ["Sb", "1g", 0, 0.5, 0.5]], "relaxed_in": "r²SCAN", "starting_structure": "a calculated one from the Alexandria database"}, "ground_state": {"method": "r²SCAN", "program": "dft", "energy_above_hull_meV_per_atom": 82, "magnetic_order": "none"}, "notes_on_the_results": {"notes": ["The plasma frequency is 4.56 eV along a, 3.69 along c and 3.55 along b, with a root mean square of 3.96. On their own k-mesh, these sums have 0.32 states per eV and atom at the Fermi level.", "The resistivity times λ is 16.1 × 10⁻¹⁶ Ω m² along a, 24.4 along c and 25.2 along b, with a harmonic mean of 21.0."]}, "run_times": {"this_property": ["r²SCAN single point with band energies, 8 runs (12 atoms, 180 k-points): from 14 s (bands at 60 k-points) to 53 s (bands at 320 k-points) on 16 vCPUs (Intel Xeon), summing to 4.9 min.", "BoltzTraP2, band interpolation and Boltzmann transport, 4 runs (12 atoms, 5 bands): from 3 s (60 irreducible k-points) to 8 s (960 irreducible k-points) on 4 vCPUs (AMD EPYC), summing to 19 s.", "Together these used 79 vCPU-minutes."]}}